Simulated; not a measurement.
{"formula": "Na3LiP2O7", "space_group": "C222_1", "property": "electronic permittivity and Born charges", "method": {"name": "HSE06 perturbation theory, with the ions held, on the structure from r²SCAN", "program": "dft", "known_error": "In our tests of HSE06 on 19 crystals without moments, the electronic permittivity was typically 2% from the measured one, and at worst 35% too low."}, "notes": ["The indices and the reflectance, at normal incidence, hold well below the gap and above the vibrations, and the polarisability is by Clausius and Mossotti's relation. A single permittivity is a mean over directions, and the single index and the reflectance follow from the mean electronic permittivity. The principal indices are listed lowest first, and the birefringence is their spread.", "Tensors have x along a and y in the plane of a and b, and a Born tensor is that of the atom at its site's listed position, with a row for each direction of the field. An element's sites are numbered in the structure's order.", "The structure's stability wasn't tested in HSE06.", "The remaining notes are on the crystal's structure and ground state.", "The gap in r²SCAN is typically 20 to 30% too narrow, by our tests."], "values": {"electronic_permittivity": 2.28, "refractive_index": 1.51, "principal_refractive_indices": [1.505, 1.51, 1.514], "birefringence": 0.009, "reflectance_below_the_gap": 0.041, "electronic_polarisability_Å3_per_formula_unit": 10.9, "electronic_permittivity_tensor": [[2.28, 0, 0], [0, 2.26, 0], [0, 0, 2.29]], "born_charges_e": [{"site": "Na1", "mean": 1.16, "tensor": [[1.17, 0, 0], [0, 1.15, 0.02], [0, -0.02, 1.15]]}, {"site": "Na2", "mean": 1.09, "tensor": [[1.1, -0.01, -0.01], [0.03, 1.07, 0.04], [-0.06, 0.01, 1.1]]}, {"site": "Li", "mean": 1.02, "tensor": [[0.99, 0, 0.18], [0, 1.19, 0], [-0.01, 0, 0.89]]}, {"site": "P", "mean": 3.17, "tensor": [[3.18, -0.01, -0.16], [0.18, 2.95, -0.13], [-0.17, 0.16, 3.38]]}, {"site": "O1", "mean": -1.71, "tensor": [[-1.49, 0, 0.9], [0, -1.22, 0], [0.97, 0, -2.41]]}, {"site": "O2", "mean": -1.49, "tensor": [[-1.56, 0.03, -0.41], [0.07, -1.12, 0], [-0.51, 0.02, -1.8]]}, {"site": "O3", "mean": -1.53, "tensor": [[-1.75, -0.5, -0.05], [-0.51, -1.59, -0.04], [-0.14, -0.08, -1.24]]}, {"site": "O4", "mean": -1.48, "tensor": [[-1.3, 0.25, -0.06], [0.17, -1.87, 0.3], [0.01, 0.19, -1.27]]}]}, "structure": {"cell": {"a": 5.485, "b": 9.108, "c": 12.2}, "sites": [["Na", "4a", 0.1544, 0, 0], ["Na", "8c", 0.1271, 0.3268, 0.8802], ["Li", "4b", 0, 0.0399, 0.25], ["P", "8c", 0.1419, 0.3326, 0.1481], ["O", "4b", 0, 0.4097, 0.25], ["O", "8c", 0.0429, 0.3254, 0.4442], ["O", "8c", 0.147, 0.0621, 0.6276], ["O", "8c", 0.227, 0.1821, 0.1871]], "relaxed_in": "r²SCAN", "starting_structure": "a calculated one from the Materials Project"}, "ground_state": {"method": "r²SCAN", "program": "dft", "energy_above_hull_meV_per_atom": 0, "magnetic_order": "none"}, "run_times": {"this_property": ["HSE06 single point (26 atoms, 8 k-points): 13 s on 16 vCPUs (AMD EPYC).", "HSE06 DFPT permittivity and Born charges with their ground state (26 atoms, 8 k-points, further k-points of its own for the field's response): 40 s on 16 vCPUs (AMD EPYC).", "Together these used 14 vCPU-minutes."]}}